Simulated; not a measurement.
{"formula": "MnAuBr6", "space_group": "C2/m", "property": "relaxed structure and formation energy", "method": {"name": "r²SCAN+U+rVV10 (U = 1.7 eV on Mn)", "program": "dft", "known_error": "On oxides and halides with a U in our tests, it missed measured formation enthalpies by 0.03 eV per atom and volumes by 2% on average. Its competing phases and elements may have used any of our builds. Put on one zero, their energies agreed within 0.13 meV per atom in nine of ten, but about one magnetic run in fifty ended in another state."}, "notes": ["A learned potential took the relaxation's first steps, and DFT finished it. No distortion of lower symmetry was looked for, except any that an order of spins or orbitals brings, so the crystal may be unstable against one.", "The values with spin–orbit coupling rest on a further run, with no atom moved and the spins started along c. All the others leave it out.", "The hull is built from a list of measured and predicted phases of these elements, in the same method. Most of those were relaxed by a learned potential and then loosely by DFT, which in a few left the potential's cell as it was.", "The energies of the metals with a U, and of O₂, F₂ and Cl₂, each have a shift that is fitted to measured formation enthalpies.", "A label such as Br1 counts that element's sites, in the structure's order.", "Through its 6 Br, Mn shares edges with 2 Au. Through its 4 Br, Au shares edges with 2 Mn.", "The formation energy is relative to Mn's fitted energy, fcc Au and solid Br₂.", "Our list of phases has no other structure of this formula, so none was compared.", "Its gap is called direct or indirect in the zone of the magnetic cell, which is twice as large as the crystal's primitive cell and folds its bands.", "In our tests on five chlorides and bromides, the gap in r²SCAN with a U was up to 1.5 eV too narrow.", "r²SCAN+U+rVV10 can choose the wrong magnetic order, or give one to a crystal that really has none."], "caution": "Some of these results are doubtful; see the notes after them.", "structure": {"cell": {"a": 8.202, "b": 8.302, "c": 7.197, "beta": 101.52}, "sites": [["Mn", "2a", 0, 0, 0], ["Au", "2c", 0, 0, 0.5], ["Br", "4i", 0.2878, 0, 0.9671], ["Br", "8j", 0.0754, 0.2085, 0.289]], "relaxed_in": "r²SCAN+U+rVV10 (U = 1.7 eV on Mn)", "before_relaxation": {"source": "a calculated one from the Alexandria database", "space_group": "C2/m", "cell": {"a": 8.393, "b": 9.149, "c": 7.256, "beta": 95.31}, "sites": [["Mn", "2a", 0, 0, 0], ["Au", "2c", 0, 0, 0.5], ["Br", "4i", 0.2754, 0, 0.9384], ["Br", "8j", 0.0709, 0.1911, 0.277]]}}, "values": {"formation_energy_eV_per_atom": -0.49, "energy_above_hull_meV_per_atom": 68, "band_gap_eV": 0.53, "gap_is_direct": false, "least_direct_gap_eV": 0.67, "density_g_per_cm3": 5.06, "volume_Å3_per_atom": 30.01, "magnetic_order": "antiferromagnetic", "kind_of_order_is_decided_in_this_method": true, "net_moment_μB_per_formula_unit": 0.0, "formation_energy_with_spin_orbit_eV_per_atom": -0.491, "band_gap_with_spin_orbit_eV": 0.49, "dimensions_of_bonding": 1, "is_polar": false, "nearest_neighbours_Å": {"Mn–Br": 2.42, "Au–Br": 2.46}, "neighbours": {"Mn": "6 Br (2 at 2.42 and 4 at 2.68 Å) [MnBr₆ octahedron, uneven bonds, angles 80 to 100°]", "Au": "4 Br at 2.46 Å [AuBr₄ square]", "Br1": "1 Mn at 2.42 Å", "Br2": "1 Au at 2.46 Å and 1 Mn at 2.68 Å (Au–Br–Mn 89°)"}, "shortest_distances_of_other_pairs_Å": {"Mn–Au": 3.6}, "lowest_mixture_of_other_formulas": [{"formula": "AuBr3", "space_group": "P2_1/c", "share_of_atoms": 0.5, "formation_energy_eV_per_atom": -0.172, "structure_is_from": "the Materials Project"}, {"formula": "MnBr2", "space_group": "P-3m1", "share_of_atoms": 0.375, "formation_energy_eV_per_atom": -1.259, "structure_is_from": "the Materials Project"}, {"formula": "Br2", "share_of_atoms": 0.125}], "energy_above_that_mixture_meV_per_atom": 68}, "notes_on_the_results": {"notes": ["The strongest bonds, judged by their lengths, form chains, and the shortest contact between those is Br–Br at 3.37 Å.", "Occupations of the d shells' natural orbitals, out of 1 for each spin, with U = 1.7 eV on Mn: Mn, majority 1.00 × 4, 0.74 and minority 0.23, 0.12, 0.06 × 2, 0.02.", "The electrons with a U may settle in several states, and this is the lowest that a search found in this cell."]}, "run_times": {"relaxation_and_ground_state": ["The learned potential PET-OMat, first guess at the structure, which DFT may not use (8 atoms): 12 s on 4 vCPUs (AMD EPYC).", "r²SCAN+U+rVV10 single point, 9 runs (spin-polarised): from 18 s (8 atoms, 36 k-points) to 25 s (16 atoms, 12 k-points, light settings) on 4 vCPUs (Intel Xeon), summing to 3.2 min.", "r²SCAN+U+rVV10 single point, 11 runs (spin-polarised): from 7 s to 22 s (both of those: 16 atoms, 48 k-points, light settings) on 16 vCPUs, summing to 2.6 min.", "r²SCAN+U+rVV10 search for the lowest filling of the orbitals, 2 runs (spin-polarised, light settings): 29 s (8 atoms, 12 k-points) and 73 s (16 atoms, 8 k-points) on 4 vCPUs (Intel Xeon).", "r²SCAN+U+rVV10 relaxation, 6 runs (spin-polarised): from 10 s (8 atoms, 75 k-points, 2 steps) to 75 s (16 atoms, 96 k-points, 5 steps) on 16 vCPUs (Intel Xeon), summing to 3.6 min.", "r²SCAN+U+rVV10 single point with band energies, 4 runs (16 atoms, spin-polarised): from 26 s (30 k-points, bands at 16 k-points) to 66 s (96 k-points, bands at 186 k-points) on 16 vCPUs (Intel Xeon), summing to 2.9 min.", "r²SCAN+U+rVV10+SOC single point with band energies (16 atoms, 30 k-points, bands at 16 k-points): 67 s on 16 vCPUs (Intel Xeon).", "Together these used 3.0 vCPU-hours."]}}